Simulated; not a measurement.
{"formula": "Mn2GeS4", "space_group": "Pnma", "property": "surface energy and band edges", "of": {"face": "(1 1 0)", "termination": "half a plane of Mn, with 2 S at 1.16 Å, GeS2 at 2.20 Å, Mn at 3.06 Å, half a plane of Mn at 3.20 Å and Mn at 3.34 Å beneath it as cut"}, "method": {"name": "r²SCAN on a slab, with HSE06 for the band edges that are marked so", "program": "dft", "known_error": "Magnets with a gap are untested, and on ten faces of other crystals ionisation energies were on average 0.8 eV too low in r²SCAN and 0.4 eV off in HSE06, and up to 1.7 and 1.1 too low."}, "notes": ["The slab was started in the crystal's magnetic order, and no other was tried at the face.", "The band edges are the crystal's own, and leave out the face's states in the gap.", "The moments are sizes, for each element's outermost atoms, however deep those lie. Each is within a sphere whose radius is about 0.4 of its atom's shortest bond, so a change in that bond at the face changes the value by that alone.", "The cut isn't flat, but goes round some atoms.", "The cut breaks 13.5 Mn–S (2.51 to 2.61 Å) bonds per nm², for the two new faces together.", "The slab's atoms weren't shaken in DFT, so any distortion that orders the orbitals at the face may have been missed. In our tests with a U on six faces whose ions have a choice of orbitals, shaking lowered two surface energies, by 12 and 23%.", "The slab is bare and stoichiometric. A learned potential (PET-OMat) chose its cut and starting positions, from which r²SCAN relaxed it, with its middle held. A reconstruction may have been missed.", "The remaining notes are on the crystal's structure and ground state.", "r²SCAN can choose the wrong magnetic order, or give one to a crystal that really has none."], "caution": "The crystal's structure or ground state is in some doubt; see the notes after the results.", "values": {"surface_energy_J_per_m2": 0.61, "ionisation_energy_eV": 4.08, "electron_affinity_eV": 2.96, "ionisation_energy_hse06_eV": 4.58, "electron_affinity_hse06_eV": 2.42, "gap_at_face_eV": 0.66, "empty_surface_states_below_conduction_bottom_eV": 0.46, "tensile_surface_stress_averaged_over_directions_N_per_m": -0.4, "outer_atoms_move_out_from_slab_middle_A": {"Mn": -0.47}, "moment_within_spheres_of_topmost_atoms_μB": {"Mn": 4.13}, "their_moment_within_spheres_in_the_crystal_μB": {"Mn": 4.34}}, "structure": {"cell": {"a": 12.717, "b": 7.403, "c": 6.021}, "sites": [["Mn", "4a", 0, 0, 0], ["Mn", "4c", 0.2713, 0.25, -0.0067], ["Ge", "4c", 0.0895, 0.25, 0.4146], ["S", "4c", 0.0927, 0.25, 0.7789], ["S", "4c", 0.4298, 0.25, 0.2426], ["S", "8d", 0.1677, 0.0157, 0.2495]], "relaxed_in": "r²SCAN", "starting_structure": "a measured one from the Crystallography Open Database", "slab": {"atoms": 84, "thickness_A": 19.2, "surface_cell": {"a": 6.02, "b": 14.71, "gamma": 90.0}}}, "ground_state": {"method": "r²SCAN", "program": "dft", "energy_above_hull_meV_per_atom": 0, "magnetic_order": "antiferromagnetic"}, "notes_on_the_results": {"notes": ["Another cut of this face gives 0.73 J/m².", "The remaining notes are on the crystal's structure and ground state.", "The crystal's relaxation moved far from the starting structure.", "An atom of Mn has a shortest bond of 2.51 Å, against 2.28 in the starting structure. So it may have ended in a higher spin state than the real crystal's, and then the structure, moments and gap aren't the real one's.", "Without a U, the gap in r²SCAN of a compound with moments on an open d shell can be several times too narrow."]}, "run_times": {"this_property": ["The learned potential PET-OMat, first guess at the structure, which DFT may not use (28 atoms): 11 s on 4 vCPUs (AMD EPYC).", "The learned potential PET-OMat, screening and relaxations of candidate slabs, 4 runs: from 76 s (at most 96 atoms, 1 face) to 7.1 min (at most 96 atoms, 12 faces) on 16 vCPUs (AMD EPYC), summing to 12 min.", "r²SCAN relaxation in a fixed cell, 10 runs (spin-polarised, cell with vacuum): from 34 s (28 atoms, 9 k-points, 6 steps) to 4.5 min (84 atoms, 8 k-points, 8 steps) on 16 vCPUs (AMD EPYC), summing to 24 min.", "r²SCAN single point, 19 runs (spin-polarised): from 14 s (28 atoms, 24 k-points) to 3.7 min (84 atoms, 15 k-points, cell with vacuum) on 16 vCPUs (AMD EPYC), summing to 26 min.", "r²SCAN single point (28 atoms, 4 k-points, spin-polarised, cell with vacuum): 33 s on 4 vCPUs (AMD EPYC).", "r²SCAN single point with band energies, 6 runs (spin-polarised): from 12 s (28 atoms, 18 k-points, bands at 1 k-point) to 5.8 min (84 atoms, 15 k-points, bands at 17 k-points, cell with vacuum) on 16 vCPUs (AMD EPYC), summing to 24 min.", "HSE06 single point with band energies (28 atoms, 18 k-points, bands at 3 k-points, spin-polarised): 47 s on 32 vCPUs (AMD EPYC).", "HSE06 single point, 5 runs (spin-polarised, cell with vacuum): from 58 s (28 atoms, 4 k-points) to 12 min (56 atoms, 6 k-points) on 16 vCPUs (AMD EPYC), summing to 36 min.", "Together these used 33 vCPU-hours.", "These runs were for 5 cuts of its faces together."]}}